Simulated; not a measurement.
{"material": "amorphous SiO₂/largely crystalline HfO₂ with an oxide layer of 50% Be and 50% P", "family": "dipole layers between amorphous silica and largely crystalline hafnia", "design": {"dopant": "Be", "codopant": "P", "share": 50}, "added_cations_1e14_per_cm2": {"Be": 3.63, "P": 3.63}, "method": "Learned potentials made this structure. NEP89 quenched the two films, and PET-MAD relaxed them, and then, with every mass set to 25 u, melted the middle of the stack at 5000 K, held it at 3200 K for 4.5 ps, cooled it to 1400 K in 9 ps and then to 100 K, and relaxed it. r²SCAN at 500 eV (PAW, Γ point, dipole correction) then relaxed it for up to 12 steps, towards 0.12 eV/Å. Atoms tagged 0 stayed where the potentials put them, and those tagged 2 moved as one body. The undoped stacks' and crystalline oxides' values were calculated beforehand in the DFT code, with the same PAW files. A threshold shift is the vacuum step of a blank, which is the same stack with a layer of HfO₂, less this stack's. In trials with P alone, no chain of bonds joined the silica to the hafnia in 3 of 16 cells. The shift of such a cell is that of two separate faces with the oxide between them, and not of a bonded gate stack.", "check_against_measurements": "This method missed its check: for six elements, differences between mean shifts were 0.32 V off, where 0.25 was allowed and predicting no change gives 0.44. That supports a large change's direction, and not its size. The other quantities are unchecked. No measured shift was compared for Be. No measured shift was compared for P.", "limits": "There is no silicon channel, gate metal or fixed charge, and the layer was put at the interface by hand. The potentials have no explicit long-range electrostatics. PET-MAD's energies favour large dipoles more than r²SCAN's do, so it probably exaggerates differences between layers. The slab's free faces can set its gap. The melt's height is fixed by an assumed volume for each oxide, which the added thickness mostly repeats.", "note": "This is one small glass. Its step scatters from glass to glass by 0.6 to 1.2 V, depending on the layer, so only the mean of many is a prediction. A state's shares are as the DFT code divides it among the atoms, and another division would give other shares.", "zero_of_the_shifts": "The blank only adds HfO₂ to HfO₂, which should shift nothing, yet its vacuum step lies 0.26 ± 0.05 V from that of the stack with no layer, for an unknown cause. So the zero of these shifts is unsure by about that much, and those from the blank were mostly more negative than the measured ones. This layer's mean shift is negative from the blank and positive from the stack with no layer, so the calculation doesn't show which way it moves a threshold.", "threshold_shift_of_all_cells_V": {"mean": -0.254, "standard_error": 0.106, "cells": 126, "mean_from_the_stack_with_no_layer": 0.026}, "r2SCAN": {"vacuum_step_hafnia_less_silica_eV": -0.34, "slab_gap_eV": 4.017, "highest_filled_state_shares": {"O": 0.96, "Si": 0.0, "Hf": 0.04, "Be": 0.0, "P": 0.0}, "lowest_empty_state_shares": {"O": 0.39, "Si": 0.0, "Hf": 0.61, "Be": 0.0, "P": 0.0}, "threshold_shift_V": -1.204, "largest_force_left_eV_per_angstrom": 0.043, "dopants": {"Be": {"effective_coordination_number": 2.95, "oxygen_bond_angstrom": 1.548, "share_of_its_oxygens_on_Si": 0.54, "share_of_its_oxygens_on_Hf": 0.15}, "P": {"effective_coordination_number": 3.96, "oxygen_bond_angstrom": 1.532, "share_of_its_oxygens_on_Si": 0.25, "share_of_its_oxygens_on_Hf": 0.44}}, "Si_O_Si_bridges": 43, "oxygens_on_one_Si": 10, "O_O_bonds": 0}, "structure_from_the_learned_potentials": {"cell_angstrom": [10.5, 10.5, 29.0], "elements": "O Si Si Si O O O Si O O O O O O O Si O O Si Si O O Si O O Si O O Si O Si O Si O Si O O O Si O O O O O Si Si O O O Si O O O O Si O O Si O O O O O Si O Si O Si Si Si O O O O O Hf O Hf O O Hf Hf Hf Hf Hf O O O Hf O O O O Hf O Hf O O O O O O O O O O O O O Hf O Hf Hf O Hf Hf O O O O Hf Hf O O O Hf O O Hf O Hf Hf Hf O O O Hf O O O O Hf O O Be O O Be P O Be P O O Be P O O O O O O P O O O", "tags": "1110101001101010110001001000111010000111111011110110101010000101001110101111211111112121212222212212122212221221222111112111222111222211221221211111111111111111111111", "positions_angstrom": [[9.997, 6.451, 13.518], [7.05, 9.384, 10.45], [0.662, 6.718, 12.424], [6.634, 8.382, 7.445], [6.172, 1.821, 12.741], [3.826, 2.789, 8.76], [8.618, 9.269, 10.898], [9.465, 2.589, 8.212], [0.504, 2.255, 7.749], [6.594, 6.915, 13.516], [10.456, 7.048, 11.012], [0.215, 10.23, 7.706], [1.766, 7.649, 13.143], [9.564, 5.928, 6.025], [6.663, 0.444, 10.598], [0.152, 10.073, 6.071], [0.282, 3.335, 11.724], [8.351, 3.302, 12.365], [8.408, 1.641, 5.776], [4.251, 2.934, 7.22], [5.741, 6.997, 7.447], [0.385, 9.582, 12.436], [5.97, 5.375, 7.368], [7.142, 5.053, 6.304], [6.5, 5.676, 11.293], [5.689, 0.572, 6.038], [8.088, 7.968, 6.902], [10.138, 7.206, 8.336], [9.428, 2.52, 11.44], [1.71, 5.461, 12.136], [7.123, 4.679, 10.226], [8.391, 1.663, 7.411], [3.143, 2.176, 10.065], [6.766, 9.087, 8.887], [2.854, 0.858, 6.084], [1.548, 0.157, 5.411], [4.211, 0.313, 5.368], [1.766, 1.26, 9.837], [10.035, 6.169, 9.669], [4.251, 6.65, 12.135], [6.598, 3.128, 10.525], [8.439, 9.611, 13.496], [2.71, 3.514, 10.868], [4.683, 4.481, 6.921], [6.098, 7.637, 14.944], [1.334, 9.137, 13.652], [6.155, 8.345, 11.324], [9.255, 2.459, 9.81], [3.076, 2.492, 6.158], [7.152, 2.915, 13.428], [0.74, 5.028, 9.691], [6.43, 4.784, 8.803], [8.65, 5.36, 10.034], [9.149, 4.119, 7.816], [5.803, 6.922, 12.019], [2.651, 0.53, 7.694], [0.583, 9.127, 15.064], [9.586, 7.378, 6.802], [9.504, 0.503, 5.377], [8.792, 3.213, 5.377], [6.974, 1.133, 5.187], [4.34, 1.504, 10.896], [6.045, 9.573, 6.532], [5.931, 1.763, 11.146], [5.433, 1.809, 7.074], [8.686, 4.574, 6.322], [9.434, 1.031, 11.943], [9.296, 9.959, 12.227], [1.338, 4.29, 11.015], [1.196, 0.878, 8.328], [7.742, 2.125, 14.748], [10.424, 8.464, 5.905], [8.382, 2.782, 19.867], [0.312, 0.21, 18.627], [1.587, 0.92, 16.431], [8.531, 7.029, 17.771], [10.176, 1.371, 21.998], [3.46, 3.835, 19.718], [4.812, 8.043, 20.097], [0.622, 3.498, 17.815], [4.542, 1.095, 17.352], [9.206, 3.829, 18.371], [9.847, 9.384, 19.756], [6.599, 8.894, 19.591], [6.676, 5.15, 23.386], [1.758, 2.553, 20.163], [4.927, 9.102, 23.751], [2.898, 5.017, 16.464], [4.927, 7.734, 22.28], [4.894, 4.84, 18.664], [3.171, 3.899, 21.8], [6.675, 6.617, 21.992], [10.179, 3.899, 21.803], [10.175, 5.148, 23.389], [3.173, 1.37, 21.995], [1.112, 9.45, 16.945], [4.922, 3.852, 23.751], [1.428, 9.098, 23.752], [2.808, 9.929, 13.806], [10.174, 6.618, 21.996], [5.031, 2.435, 20.211], [1.427, 3.851, 23.763], [1.424, 1.041, 23.813], [8.425, 1.045, 23.812], [3.355, 2.516, 18.061], [8.422, 6.296, 23.81], [6.682, 3.897, 21.803], [4.926, 1.043, 23.805], [7.705, 4.989, 17.648], [4.926, 2.484, 22.279], [6.683, 9.147, 21.797], [1.488, 1.788, 18.379], [1.425, 7.733, 22.278], [1.424, 6.295, 23.81], [8.426, 7.735, 22.278], [1.402, 5.728, 17.668], [6.117, 2.402, 17.697], [2.002, 7.691, 17.868], [9.984, 5.743, 18.485], [1.214, 8.335, 20.214], [10.175, 10.395, 23.383], [2.982, 8.632, 19.462], [5.651, 0.035, 18.673], [4.575, 0.27, 15.46], [3.177, 6.619, 21.996], [6.678, 10.398, 23.382], [10.178, 9.147, 21.796], [8.032, 10.477, 19.713], [6.745, 1.66, 19.513], [8.43, 7.874, 20.022], [1.425, 2.486, 22.287], [8.427, 2.488, 22.285], [3.174, 10.394, 23.382], [8.43, 3.853, 23.762], [9.923, 8.519, 17.876], [0.353, 5.466, 15.697], [3.174, 5.147, 23.387], [6.679, 1.369, 21.992], [8.475, 5.014, 14.763], [4.927, 6.295, 23.813], [8.429, 9.101, 23.753], [5.8, 4.509, 17.065], [3.175, 9.146, 21.795], [2.281, 5.344, 19.335], [1.182, 1.999, 15.401], [9.042, 7.142, 15.793], [2.203, 3.039, 14.98], [3.285, 5.767, 12.834], [8.933, 1.677, 15.637], [3.001, 8.974, 16.109], [6.966, 5.432, 14.357], [3.791, 9.546, 14.976], [6.324, 4.186, 13.844], [10.224, 2.041, 14.917], [8.101, 9.637, 14.957], [3.26, 4.078, 15.287], [2.951, 10.343, 18.439], [3.518, 4.934, 14.065], [6.746, 7.755, 18.044], [8.817, 2.428, 16.973], [8.772, 0.196, 15.927], [6.036, 6.183, 15.728], [9.625, 5.975, 14.982], [6.976, 8.789, 15.538], [4.692, 8.394, 14.455], [4.562, 3.375, 15.784]]}, "structure_after_r2SCAN": {"cell_angstrom": [10.5, 10.5, 29.0], "elements": "O Si Si Si O O O Si O O O O O O O Si O O Si Si O O Si O O Si O O Si O Si O Si O Si O O O Si O O O O O Si Si O O O Si O O O O Si O O Si O O O O O Si O Si O Si Si Si O O O O O Hf O Hf O O Hf Hf Hf Hf Hf O O O Hf O O O O Hf O Hf O O O O O O O O O O O O O Hf O Hf Hf O Hf Hf O O O O Hf Hf O O O Hf O O Hf O Hf Hf Hf O O O Hf O O O O Hf O O Be O O Be P O Be P O O Be P O O O O O O P O O O", "tags": "1110101001101010110001001000111010000111111011110110101010000101001110101111211111112121212222212212122212221221222111112111222111222211221221211111111111111111111111", "positions_angstrom": [[9.817, 6.607, 13.51], [6.937, 9.529, 10.426], [0.51, 6.848, 12.446], [6.634, 8.382, 7.445], [6.196, 1.901, 12.737], [3.826, 2.789, 8.76], [8.488, 9.444, 10.921], [9.465, 2.589, 8.212], [0.504, 2.255, 7.749], [6.385, 7.123, 13.477], [10.341, 7.161, 11.014], [0.215, 10.23, 7.706], [1.582, 7.818, 13.165], [9.564, 5.928, 6.025], [6.515, 0.587, 10.474], [0.152, 10.073, 6.071], [0.235, 3.386, 11.743], [8.275, 3.547, 12.321], [8.408, 1.641, 5.776], [4.251, 2.934, 7.22], [5.741, 6.997, 7.447], [0.243, 9.793, 12.429], [5.97, 5.375, 7.368], [7.142, 5.053, 6.304], [6.393, 5.922, 11.194], [5.689, 0.572, 6.038], [8.088, 7.968, 6.902], [10.138, 7.206, 8.336], [9.331, 2.658, 11.45], [1.576, 5.592, 12.166], [7.042, 4.805, 10.266], [8.391, 1.663, 7.411], [3.084, 2.269, 10.08], [6.766, 9.087, 8.887], [2.854, 0.858, 6.084], [1.548, 0.157, 5.411], [4.211, 0.313, 5.368], [1.75, 1.3, 9.832], [9.968, 6.239, 9.692], [4.093, 6.821, 12.054], [6.475, 3.278, 10.602], [8.308, 9.707, 13.526], [2.632, 3.645, 10.812], [4.683, 4.481, 6.921], [5.898, 7.86, 14.908], [1.169, 9.328, 13.657], [5.981, 8.563, 11.313], [9.227, 2.497, 9.815], [3.076, 2.492, 6.158], [7.042, 3.142, 13.366], [0.661, 5.108, 9.727], [6.43, 4.784, 8.803], [8.586, 5.431, 10.051], [9.149, 4.119, 7.816], [5.645, 7.116, 11.965], [2.651, 0.53, 7.694], [0.422, 9.36, 15.07], [9.586, 7.378, 6.802], [9.504, 0.503, 5.377], [8.792, 3.213, 5.377], [6.974, 1.133, 5.187], [4.238, 1.647, 11.004], [6.045, 9.573, 6.532], [5.844, 1.877, 11.164], [5.433, 1.809, 7.074], [8.686, 4.574, 6.322], [9.188, 1.212, 12.051], [9.139, 10.123, 12.267], [1.258, 4.391, 11.051], [1.196, 0.878, 8.328], [7.579, 2.478, 14.767], [10.424, 8.464, 5.905], [8.121, 3.126, 19.867], [0.086, 0.523, 18.598], [1.459, 1.233, 16.429], [8.3, 7.36, 17.753], [9.919, 1.75, 21.996], [3.209, 4.155, 19.727], [4.576, 8.394, 20.105], [0.38, 3.813, 17.821], [4.29, 1.411, 17.329], [8.96, 4.154, 18.374], [9.604, 9.718, 19.742], [6.355, 9.231, 19.576], [6.419, 5.529, 23.384], [1.509, 2.889, 20.158], [4.671, 9.481, 23.749], [2.662, 5.301, 16.461], [4.671, 8.113, 22.278], [4.642, 5.171, 18.677], [2.915, 4.279, 21.798], [6.419, 6.997, 21.99], [9.923, 4.278, 21.802], [9.919, 5.528, 23.387], [2.917, 1.749, 21.993], [0.922, 9.749, 16.954], [4.666, 4.232, 23.749], [1.172, 9.478, 23.75], [2.629, 10.137, 13.796], [9.918, 6.997, 21.994], [4.778, 2.789, 20.216], [1.171, 4.231, 23.761], [1.168, 1.42, 23.811], [8.169, 1.424, 23.81], [3.121, 2.816, 18.081], [8.166, 6.676, 23.808], [6.426, 4.276, 21.801], [4.67, 1.422, 23.803], [7.46, 5.303, 17.656], [4.67, 2.863, 22.278], [6.427, 9.526, 21.795], [1.248, 2.111, 18.382], [1.169, 8.112, 22.276], [1.168, 6.674, 23.808], [8.17, 8.115, 22.276], [1.155, 6.026, 17.662], [5.868, 2.73, 17.71], [1.75, 7.995, 17.864], [9.74, 6.066, 18.469], [0.961, 8.686, 20.205], [9.919, 10.775, 23.382], [2.741, 8.937, 19.471], [5.402, 0.379, 18.672], [4.394, 0.54, 15.428], [2.921, 6.998, 21.994], [6.422, 10.778, 23.38], [9.921, 9.527, 21.794], [7.792, 10.814, 19.705], [6.494, 1.989, 19.537], [8.189, 8.222, 20.015], [1.168, 2.865, 22.285], [8.171, 2.867, 22.283], [2.918, 10.774, 23.38], [8.174, 4.232, 23.76], [9.685, 8.842, 17.851], [0.089, 5.633, 15.706], [2.918, 5.527, 23.385], [6.423, 1.749, 21.991], [8.211, 5.255, 14.749], [4.671, 6.674, 23.811], [8.173, 9.481, 23.752], [5.566, 4.792, 17.11], [2.918, 9.526, 21.793], [2.031, 5.663, 19.319], [1.012, 2.292, 15.4], [8.857, 7.38, 15.772], [1.992, 3.354, 14.925], [3.13, 5.997, 12.823], [8.733, 1.966, 15.659], [2.835, 9.259, 16.134], [6.704, 5.629, 14.306], [3.615, 9.803, 14.98], [6.13, 4.396, 13.658], [10.041, 2.312, 14.966], [7.926, 9.85, 14.967], [3.052, 4.372, 15.288], [2.714, 10.627, 18.441], [3.371, 5.249, 14.097], [6.51, 8.083, 18.041], [8.598, 2.692, 17.008], [8.536, 0.479, 15.895], [5.807, 6.397, 15.669], [9.387, 6.178, 14.979], [6.796, 8.989, 15.519], [4.5, 8.641, 14.448], [4.337, 3.647, 15.795]]}, "run_times": ["melt and quench of 2 cells with the learned potential PET-MAD, 64 runs (166 atoms): 2,256 to 5,092 s each on 4 vCPUs (AMD EPYC, Intel Xeon).", "r²SCAN relaxation, 126 runs (166 atoms): 120 to 810 s each on 16 vCPUs (AMD EPYC, Intel Xeon).", "HSE06 single point, 4 runs (166 atoms): 592 to 668 s each on 16 vCPUs (AMD EPYC, Intel Xeon)."]}